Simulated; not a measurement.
{"material": "amorphous Hf₇₉Zr₂₁ oxynitride with 7% N", "nominal_atomic_percent": {"Hf": 26.94, "N": 4.61, "O": 61.29, "Zr": 7.16}, "how_its_cells_were_made": "The learned potential PET-MAD-S 1.6 cooled 6 melts of about 98 atoms (starting temperature 4200 to 4500 K) at 94 to 280 K/ps, with its pressure corrected to DFT's, to 45% of their starting temperature, and then to 300 K in a few ps. VASP, in r²SCAN+rVV10 without spin, then relaxed each glass's atoms and volume at 0 K. Springs kept the hot anions from pairing. So fast a quench leaves more disorder than a real glass has, and the composition may really crystallise or unmix.", "cell": "Number 6 of 6. One cell's values scatter about the glass's.", "atoms_in_the_cell": {"Hf": 26, "N": 4, "O": 60, "Zr": 7}, "structure": {"method": "A learned potential's quench, last relaxed in r²SCAN+rVV10 by our DFT code.", "cubic_cell_side_angstrom": 10.665, "positions_angstrom": {"Hf": [[3.61, 3.36, 10.55], [3.67, 5.89, 2.98], [8.33, 2.61, 0.27], [6.94, 7.68, 7.34], [4.7, 6.24, 9.05], [8.69, 5.0, 8.26], [9.1, 4.9, 2.8], [9.84, 8.33, 1.35], [0.97, 1.03, 0.54], [6.37, 4.98, 5.46], [0.3, 6.91, 4.92], [7.44, 10.58, 3.07], [2.66, 0.61, 5.1], [2.43, 9.12, 9.82], [6.0, 3.38, 8.09], [5.41, 8.24, 4.65], [7.12, 5.92, 0.63], [10.26, 10.36, 5.82], [5.1, 10.29, 7.24], [4.12, 0.68, 1.71], [7.32, 9.48, 10.42], [1.48, 4.7, 8.17], [1.35, 5.88, 0.47], [1.41, 3.42, 2.95], [10.32, 8.15, 8.47], [8.13, 0.83, 8.04]], "N": [[7.7, 3.95, 6.64], [6.35, 7.61, 10.37], [8.62, 6.61, 1.8], [6.47, 5.69, 7.92]], "O": [[5.37, 4.5, 9.98], [4.87, 7.87, 7.64], [7.86, 2.8, 8.89], [4.26, 2.57, 8.78], [7.58, 3.94, 4.12], [6.89, 9.66, 8.42], [3.38, 10.5, 3.37], [5.68, 1.06, 3.42], [10.24, 3.13, 3.72], [1.42, 5.93, 6.4], [10.43, 8.3, 6.18], [1.76, 8.17, 8.09], [8.41, 4.77, 10.2], [6.46, 9.36, 5.98], [9.51, 9.92, 7.78], [2.26, 6.96, 1.87], [3.73, 7.6, 10.22], [3.14, 9.52, 1.09], [1.16, 0.03, 9.45], [10.28, 4.12, 7.3], [5.04, 3.74, 6.34], [6.31, 1.33, 7.43], [8.8, 10.46, 4.44], [0.79, 7.87, 10.58], [8.16, 0.69, 10.07], [3.88, 1.1, 6.6], [3.87, 9.31, 5.76], [2.12, 7.76, 4.71], [5.66, 10.17, 0.87], [0.21, 4.82, 1.78], [10.18, 2.36, 0.62], [1.32, 0.59, 6.69], [0.1, 7.86, 3.12], [5.33, 6.16, 1.76], [2.78, 4.42, 1.58], [1.04, 10.21, 4.38], [3.09, 1.28, 10.65], [3.7, 10.23, 8.7], [3.46, 5.6, 7.54], [4.88, 2.58, 1.33], [2.77, 5.22, 9.84], [0.14, 5.81, 9.26], [8.83, 6.99, 7.79], [4.89, 4.26, 3.83], [1.66, 2.95, 9.51], [2.2, 3.2, 7.0], [2.56, 2.54, 4.49], [4.34, 6.34, 5.11], [4.02, 7.96, 3.1], [9.3, 1.5, 6.47], [2.03, 1.74, 2.09], [2.08, 5.03, 4.04], [0.57, 9.99, 1.54], [9.59, 5.49, 4.67], [8.38, 9.64, 1.56], [7.7, 1.63, 1.98], [9.09, 8.51, 10.05], [7.49, 4.05, 1.64], [6.88, 6.95, 5.41], [6.35, 8.86, 3.06]], "Zr": [[6.18, 2.93, 2.87], [1.98, 8.93, 2.92], [2.51, 1.4, 8.27], [9.34, 3.37, 5.65], [3.21, 4.2, 5.63], [2.97, 7.46, 6.55], [4.87, 8.2, 1.19]]}}, "density": {"method": "The volume that VASP's r²SCAN+rVV10 gave after the learned potential's quench.", "known_error": "It was 4% from the measured density (root mean square) in 45 oxide glasses and dense films.", "g_per_cm3": 8.62}, "thermal_conductivity": {"method": "Calculated by the harmonic theory of Allen and Feldman, in r²SCAN+rVV10 without spin, by our plane-wave PAW DFT code. That relaxed the cell's atoms again at its volume, to 0.003 eV/Å, and found its force constants by perturbation theory, at 500 eV and Γ. They were interpolated to 4×4×4 wavevectors, with the long-ranged forces of the Born charges. A mode's diffusivity sums its couplings to the others by the heat flux, and we gave that sum's delta function a Gaussian's standard deviation of 1.1 meV, which is four spacings of the lower half of the modes. The modes have Bose–Einstein statistics, and the structure is frozen at every temperature. Anharmonicity, the long free paths of sound waves, any electrons' heat and a film's interfaces are left out.", "known_error": "It usually reads low, and it failed its check on films. For about 55 bulk oxide glasses at room temperature, it gave a median 0.8 of the measured value, and 0.65 to 1.1 for eight in ten. About a quarter of those were measured as diffusivities, which we multiplied by our own heat capacities. For 19 oxide and nitride films the median was 0.8 too, but that range was 0.5 to 1.6, and it predicted the changes between one laboratory's films no better than assuming none. In–Zn and In–Ga–Zn oxides read 0.45 to 0.75, and no oxide of Hf or Zr could be checked. Other temperatures are nearly unchecked, and the cold values can be much lower still, as Si₃N₄'s was at 100 K.", "at_300_k_w_per_m_k": 0.845, "along_x_y_and_z_at_300_k_w_per_m_k": [0.819, 0.818, 0.897], "by_temperature_w_per_m_k": {"100 K": 0.416, "150 K": 0.574, "200 K": 0.694, "250 K": 0.781, "300 K": 0.845, "400 K": 0.924, "500 K": 0.968, "600 K": 0.995}}, "dielectric_response": {"method": "Perturbation theory in r²SCAN+rVV10 by our DFT code, on a shifted 2×2×2 mesh, with the ions' part from the harmonic modes at Γ. One soft mode can dominate that part in a cell.", "known_error": "These weren't themselves checked against measurements. In 356 oxide cells both constants were a median 2% above those of a method in VASP, whose static constant erred by about 25% against measured oxides. That one was 1.6 to 1.8 times too high for five of nine films with much La or Zr, and only 0.4 to 0.6 of the four highest measured constants, those of Nb₂O₅, SrTa₂O₆, LaLuO₃ and a bismuth borate.", "electronic_dielectric_constant": 4.63, "static_dielectric_constant": 19.8, "mean_born_charges_e": {"Hf": 4.96, "N": -3.11, "O": -2.53, "Zr": 5.08}}, "notes_on_the_results": {"remarks": ["2 of the 6 melts showed Bragg peaks at first, and ended amorphous only when cooled again, faster."]}, "run_times": ["r²SCAN+rVV10 relaxation, perturbation theory with a field and Allen–Feldman sums in our DFT code (97 atoms): 822 s on 16 vCPUs (AMD EPYC)."]}